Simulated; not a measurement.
{"formula": "TlTaH2Cl8", "space_group": "P-1", "property": "effective masses", "method": {"name": "r²SCAN+rVV10 without spin–orbit coupling or phonons, as the bare bands' conductivity masses, averaged over each edge's carriers at 300 K", "program": "The DFT code and BoltzTraP2 26.3.1", "known_error": "In our tests against HSE06 with spin–orbit coupling, r²SCAN's mean masses were 8% off for the electrons of 12 semiconductors and 13% off for the holes of nine, which were mostly too light."}, "notes": ["A carrier's mass is the harmonic mean over directions.", "The distance to the next band is the least at one k-point, among the states within 0.1 eV of the edge.", "Spin–orbit coupling on its heavy atoms can change the masses markedly.", "Coordinates of k are in the reciprocal axes of the conventional cell.", "The remaining notes are on the crystal's structure and ground state.", "The gap of a halide in r²SCAN+rVV10 is typically 25 to 35% too narrow, by our tests."], "caution": "The crystal's structure or ground state is in some doubt; see the notes after the results.", "structure": {"cell": {"a": 6.415, "b": 6.2, "c": 8.123, "alpha": 79.03, "beta": 72.62, "gamma": 81.96}, "sites": [["Tl", "1a", 0, 0, 0], ["Ta", "1f", 0.5, 0, 0.5], ["H", "2i", 0.2768, 0.4435, 0.2036], ["Cl", "2i", 0.1682, 0.8378, 0.6348], ["Cl", "2i", 0.2217, 0.4912, 0.0577], ["Cl", "2i", 0.3007, 0.348, 0.4699], ["Cl", "2i", 0.5198, 0.0558, 0.7748]], "relaxed_in": "r²SCAN+rVV10", "starting_structure": "a calculated one from the Alexandria database"}, "values": {"electron_mass_mₑ": 2.2, "electron_masses_by_direction_mₑ": {"at 3° from [10−1]": 1.0, "at 12° from [101]": 4.5, "at 3° from the normal to the ac plane": 7.5}, "electron_density_of_states_mass_mₑ": 3.8, "effective_density_of_conduction_states_at_300_K_per_cm3": 1.9e+20, "conduction_bottom_at": "zone-boundary point k = (0.5, 0.5, 0)", "distance_to_the_next_conduction_band_eV": 0.01, "hole_mass_mₑ": 1.2, "hole_masses_by_direction_mₑ": {"at 3° from [10−1]": 0.44, "at 14° from b": 6.3, "at 16° from [1−11]": 11}, "hole_density_of_states_mass_mₑ": 3.0, "effective_density_of_valence_states_at_300_K_per_cm3": 1.3e+20, "valence_top_at": "zone-boundary point k = (0.5, 0.5, 0)", "distance_to_the_next_valence_band_eV": 0.18}, "ground_state": {"method": "r²SCAN+rVV10", "program": "dft", "energy_above_hull_meV_per_atom": 28, "magnetic_order": "none"}, "notes_on_the_results": {"notes": ["The remaining notes are on the crystal's structure and ground state.", "The crystal's relaxation moved far from the starting structure."]}, "run_times": {"this_property": ["r²SCAN+rVV10 single point with band energies, 5 runs (12 atoms, 36 k-points): from 8 s (bands at 267 k-points) to 22 s (bands at 320 k-points) on 16 vCPUs, summing to 78 s.", "BoltzTraP2, band interpolation and Boltzmann transport (12 atoms, 7 bands, 621 irreducible k-points): 12 s on 4 vCPUs (Intel Xeon).", "Together these used 22 vCPU-minutes."]}}